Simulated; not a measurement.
{"material": "amorphous SiO₂/largely crystalline HfO₂ with an oxide layer of 50% Al and 50% Ti, at 3.6×10¹⁴ cations/cm²", "family": "thinner and thicker dipole layers between amorphous silica and largely crystalline hafnia", "design": {"dopant": "Al", "codopant": "Ti", "share": 50, "cations": 4}, "added_cations_1e14_per_cm2": {"Al": 1.81, "Ti": 1.81}, "method": "Learned potentials made this structure. NEP89 quenched the two films, and PET-MAD relaxed them, and then, with every mass set to 25 u, melted the middle of the stack at 5000 K, held it at 3200 K for 4.5 ps, cooled it to 1400 K in 9 ps and then to 100 K, and relaxed it. r²SCAN at 500 eV (PAW, Γ point, dipole correction) then relaxed it for up to 12 steps, towards 0.12 eV/Å. Atoms tagged 0 stayed where the potentials put them, and those tagged 2 moved as one body. The undoped stacks' and crystalline oxides' values were calculated beforehand in the DFT code, with the same PAW files. A threshold shift is the vacuum step of a blank, which is the same stack with a layer of HfO₂, less this stack's. The blank's layer has as many cations as this one. What HSE06 adds to the blank is taken from a blank with eight. No cell was tested for whether bonds still join the silica to the hafnia.", "check_against_measurements": "At this dose the method failed its check. With La, Al and Y, mean shifts from the blank were 0.165 V off, where predicting no shift gives 0.166, though the three came out in the measured order. From the stack with no layer, which wasn't the check's zero, they were 0.05 V off. The measured values were interpolated or scaled from other doses, and the other elements and quantities are unchecked at this one. Measured with Al alone, in other stacks: +40 mV for each 10¹⁴/cm² (Suarez-Segovia et al., IEEE Electron Device Letters), and +0.12 V for 0.56 nm of its oxide (Zheng et al., IEEE Transactions on Electron Devices, 2022). Measured with Ti alone, in other stacks: about +0.25 V for 1 nm of its oxide (Maeng et al., Applied Physics Letters 96, 082905, 2010).", "limits": "There is no silicon channel, gate metal or fixed charge, and the layer was put at the interface by hand. The potentials have no explicit long-range electrostatics. PET-MAD's energies favour large dipoles more than r²SCAN's do, so it probably exaggerates differences between layers. The slab's free faces can set its gap. The melt's height is fixed by an assumed volume for each oxide, which the added thickness mostly repeats.", "note": "This is one small glass. Its step scatters from glass to glass by 0.6 to 1.2 V, depending on the layer, so only the mean of many is a prediction. A state's shares are as the DFT code divides it among the atoms, and another division would give other shares.", "zero_of_the_shifts": "The blank only adds HfO₂ to HfO₂, which should shift nothing, yet its vacuum step lies 0.21 ± 0.05 V from that of the stack with no layer, for an unknown cause. So the zero of these shifts is unsure by about that much, and those from the blank were mostly more negative than the measured ones.", "threshold_shift_of_all_cells_V": {"mean": 0.027, "standard_error": 0.071, "cells": 127, "mean_from_the_stack_with_no_layer": 0.244}, "r2SCAN": {"vacuum_step_hafnia_less_silica_eV": -1.698, "slab_gap_eV": 3.149, "highest_filled_state_shares": {"Si": 0.03, "O": 0.95, "Hf": 0.01, "Al": 0.01, "Ti": 0.0}, "lowest_empty_state_shares": {"Si": 0.01, "O": 0.23, "Hf": 0.04, "Al": 0.0, "Ti": 0.72}, "threshold_shift_V": -0.466, "largest_force_left_eV_per_angstrom": 0.101, "dopants": {"Al": {"effective_coordination_number": 4.83, "oxygen_bond_angstrom": 1.859, "share_of_its_oxygens_on_Si": 0.6, "share_of_its_oxygens_on_Hf": 0.8}, "Ti": {"effective_coordination_number": 4.54, "oxygen_bond_angstrom": 1.891, "share_of_its_oxygens_on_Si": 0.4, "share_of_its_oxygens_on_Hf": 0.7}}, "Si_O_Si_bridges": 41, "oxygens_on_one_Si": 14, "O_O_bonds": 0}, "structure_from_the_learned_potentials": {"cell_angstrom": [10.5, 10.5, 27.0], "elements": "Si Si O O Si O Si O O O O O Si O O O Si O O O O Si O O Si O O O O O Si O O O O O O Si O O Si O O O Si O O O O O O Si O Si O O O Si O Si Si O Si Si Si Si Si O Si O Si O O O O Hf O Hf O O Hf O O Hf Hf Hf O Hf Hf O Hf O O O O O O O O Hf Hf O O O Hf Hf O Hf O O O O O Hf O O Hf Hf O O O Hf O O O O O Hf O O O Hf Hf O O O O Hf Hf Hf O O O O Al O O O O O O Al O Ti Ti", "tags": "11101100101010010100111100111001100011101110011100100000011110100000011022212222111112112111122221212221221222112112221111211121112221221121212111111111111", "positions_angstrom": [[10.01, 2.957, 14.18], [2.798, 5.534, 13.046], [9.713, 8.156, 9.388], [8.092, 8.083, 7.482], [0.014, 1.968, 8.504], [8.301, 9.941, 13.635], [3.524, 4.917, 7.507], [3.116, 3.634, 6.563], [1.575, 9.68, 9.638], [4.098, 6.416, 5.016], [4.666, 3.382, 11.026], [0.769, 2.7, 5.586], [10.417, 9.661, 9.588], [2.774, 8.664, 5.986], [2.64, 6.227, 7.148], [7.657, 1.307, 9.392], [5.498, 5.743, 5.648], [10.088, 2.369, 10.012], [1.29, 6.825, 5.06], [4.812, 10.078, 5.58], [3.986, 9.905, 10.659], [5.356, 4.698, 11.725], [2.908, 6.771, 14.118], [2.981, 1.578, 9.941], [6.309, 0.128, 5.774], [5.06, 5.32, 7.154], [3.712, 9.075, 13.113], [0.339, 9.617, 13.376], [3.438, 4.245, 8.993], [6.863, 2.955, 7.217], [2.055, 2.389, 6.543], [5.144, 2.122, 8.819], [3.226, 2.087, 15.512], [10.346, 6.828, 7.401], [1.585, 2.335, 8.101], [8.13, 5.674, 8.495], [10.156, 4.106, 13.06], [8.527, 2.142, 10.495], [3.743, 1.118, 12.911], [6.619, 6.899, 5.592], [10.302, 5.511, 12.27], [10.207, 0.347, 8.398], [5.949, 10.282, 12.334], [3.594, 10.123, 8.015], [2.75, 7.057, 5.755], [6.513, 5.546, 10.887], [7.779, 3.557, 10.243], [8.511, 1.646, 12.007], [6.418, 1.572, 5.014], [9.166, 7.465, 5.16], [9.338, 5.534, 10.925], [3.431, 10.082, 6.408], [10.021, 4.987, 5.649], [7.791, 7.989, 5.874], [2.642, 0.963, 6.044], [6.151, 4.342, 5.04], [6.517, 0.387, 7.359], [4.325, 10.273, 12.182], [9.864, 10.167, 10.986], [2.988, 10.47, 9.502], [3.985, 2.838, 9.659], [9.66, 3.036, 7.57], [7.944, 5.125, 10.13], [9.029, 7.041, 8.321], [10.364, 6.546, 5.79], [6.956, 3.012, 5.584], [6.589, 1.735, 8.244], [8.534, 3.008, 5.187], [9.867, 3.431, 5.995], [1.441, 5.632, 12.133], [6.686, 10.337, 13.776], [7.341, 9.453, 5.321], [5.926, 7.393, 21.979], [8.318, 9.142, 19.972], [3.118, 0.392, 21.927], [5.415, 5.305, 17.0], [5.597, 2.143, 20.168], [9.735, 0.389, 20.457], [5.925, 0.393, 21.98], [3.068, 9.144, 19.97], [1.532, 10.368, 14.772], [7.401, 4.395, 16.785], [1.839, 8.145, 17.841], [4.105, 2.251, 17.432], [9.525, 8.265, 14.309], [7.069, 9.142, 21.557], [8.603, 1.797, 16.821], [3.768, 9.042, 17.769], [4.484, 7.393, 20.453], [6.26, 1.294, 14.458], [10.494, 9.098, 17.516], [3.122, 5.15, 16.53], [8.47, 9.499, 16.65], [5.597, 5.642, 20.167], [3.068, 2.144, 19.97], [0.676, 0.389, 21.983], [3.068, 5.646, 19.97], [6.09, 9.045, 14.624], [8.366, 3.894, 21.931], [8.927, 5.686, 17.604], [1.821, 5.64, 21.558], [5.925, 3.894, 21.981], [0.346, 9.141, 20.17], [0.439, 5.748, 17.134], [7.071, 5.642, 21.558], [1.821, 2.14, 21.558], [2.018, 2.968, 17.507], [7.07, 2.142, 21.558], [0.676, 3.891, 21.986], [3.116, 3.892, 21.926], [5.273, 6.894, 15.631], [4.222, 7.126, 18.235], [8.318, 2.144, 19.973], [6.905, 8.055, 16.363], [0.112, 1.485, 13.742], [3.118, 7.393, 21.929], [9.733, 7.39, 20.458], [4.485, 3.894, 20.453], [9.806, 0.378, 18.407], [9.693, 3.865, 18.331], [8.609, 7.061, 15.697], [2.145, 6.096, 17.972], [0.346, 5.64, 20.171], [3.968, 0.449, 18.296], [9.819, 6.8, 13.114], [9.581, 7.522, 18.359], [0.345, 2.141, 20.173], [4.63, 2.619, 13.981], [4.667, 3.952, 18.348], [6.171, 1.615, 17.269], [0.677, 7.39, 21.982], [1.822, 9.139, 21.557], [9.734, 3.89, 20.458], [0.886, 0.488, 16.499], [8.367, 7.393, 21.932], [8.367, 0.391, 21.93], [0.513, 8.67, 15.599], [7.6, 0.339, 17.883], [4.485, 0.394, 20.455], [0.112, 2.244, 17.52], [5.596, 9.143, 20.167], [6.902, 6.578, 17.703], [8.318, 5.645, 19.973], [5.289, 3.511, 15.808], [2.233, 3.701, 15.729], [2.878, 4.127, 13.957], [3.27, 9.237, 15.747], [4.1, 5.696, 12.073], [5.784, 4.018, 13.129], [0.448, 3.272, 15.535], [5.978, 9.413, 17.514], [9.636, 0.365, 12.562], [8.456, 3.006, 14.611], [7.234, 2.754, 15.937], [4.117, 8.049, 14.556]]}, "structure_after_r2SCAN": {"cell_angstrom": [10.5, 10.5, 27.0], "elements": "Si Si O O Si O Si O O O O O Si O O O Si O O O O Si O O Si O O O O O Si O O O O O O Si O O Si O O O Si O O O O O O Si O Si O O O Si O Si Si O Si Si Si Si Si O Si O Si O O O O Hf O Hf O O Hf O O Hf Hf Hf O Hf Hf O Hf O O O O O O O O Hf Hf O O O Hf Hf O Hf O O O O O Hf O O Hf Hf O O O Hf O O O O O Hf O O O Hf Hf O O O O Hf Hf Hf O O O O Al O O O O O O Al O Ti Ti", "tags": "11101100101010010100111100111001100011101110011100100000011110100000011022212222111112112111122221212221221222112112221111211121112221221121212111111111111", "positions_angstrom": [[9.952, 3.025, 14.007], [2.744, 5.639, 12.87], [9.719, 8.162, 9.373], [8.092, 8.083, 7.482], [0.015, 1.969, 8.489], [8.277, 10.008, 13.548], [3.524, 4.917, 7.507], [3.116, 3.634, 6.563], [1.558, 9.716, 9.651], [4.098, 6.416, 5.016], [4.595, 3.393, 11.115], [0.769, 2.7, 5.586], [10.399, 9.675, 9.547], [2.774, 8.664, 5.986], [2.64, 6.227, 7.148], [7.684, 1.329, 9.366], [5.498, 5.743, 5.648], [10.103, 2.38, 9.997], [1.29, 6.825, 5.06], [4.812, 10.078, 5.58], [4.05, 9.917, 10.527], [5.324, 4.789, 11.677], [2.804, 6.86, 13.956], [2.968, 1.594, 9.939], [6.309, 0.128, 5.774], [5.06, 5.32, 7.154], [3.799, 9.034, 12.888], [0.331, 9.664, 13.24], [3.466, 4.252, 9.003], [6.863, 2.955, 7.217], [2.055, 2.389, 6.543], [5.179, 2.146, 8.891], [3.112, 2.173, 15.293], [10.346, 6.828, 7.401], [1.585, 2.335, 8.101], [8.13, 5.674, 8.495], [10.205, 4.101, 12.841], [8.539, 2.167, 10.47], [3.734, 1.094, 12.787], [6.619, 6.899, 5.592], [10.304, 5.556, 12.142], [10.212, 0.353, 8.35], [5.998, 10.374, 12.178], [3.594, 10.123, 8.015], [2.75, 7.057, 5.755], [6.467, 5.579, 10.792], [7.784, 3.583, 10.263], [8.507, 1.695, 11.986], [6.418, 1.572, 5.014], [9.166, 7.465, 5.16], [9.294, 5.624, 10.851], [3.431, 10.082, 6.408], [10.021, 4.987, 5.649], [7.791, 7.989, 5.874], [2.642, 0.963, 6.044], [6.151, 4.342, 5.04], [6.517, 0.387, 7.359], [4.381, 10.295, 12.04], [9.79, 10.212, 10.907], [2.971, 10.491, 9.473], [3.983, 2.846, 9.69], [9.66, 3.036, 7.57], [7.913, 5.145, 10.094], [9.029, 7.041, 8.321], [10.364, 6.546, 5.79], [6.956, 3.012, 5.584], [6.589, 1.735, 8.244], [8.534, 3.008, 5.187], [9.867, 3.431, 5.995], [1.419, 5.724, 11.924], [6.67, 10.446, 13.65], [7.341, 9.453, 5.321], [5.75, 7.534, 21.779], [8.142, 9.282, 19.772], [2.943, 0.533, 21.726], [5.319, 5.399, 16.778], [5.421, 2.283, 19.968], [9.559, 0.53, 20.257], [5.75, 0.534, 21.779], [2.893, 9.284, 19.769], [1.45, 10.482, 14.679], [7.287, 4.52, 16.537], [1.717, 8.263, 17.655], [4.014, 2.375, 17.213], [9.495, 8.319, 14.166], [6.894, 9.282, 21.356], [8.502, 1.909, 16.591], [3.627, 9.176, 17.577], [4.308, 7.533, 20.252], [6.226, 1.418, 14.283], [10.368, 9.241, 17.388], [3.028, 5.279, 16.306], [8.366, 9.608, 16.507], [5.421, 5.782, 19.967], [2.892, 2.284, 19.77], [0.501, 0.53, 21.782], [2.892, 5.786, 19.77], [6.022, 9.183, 14.496], [8.191, 4.034, 21.731], [8.815, 5.821, 17.371], [1.646, 5.78, 21.357], [5.75, 4.034, 21.781], [0.171, 9.282, 19.969], [0.33, 5.878, 16.909], [6.895, 5.782, 21.357], [1.646, 2.281, 21.357], [1.917, 3.12, 17.297], [6.895, 2.282, 21.357], [0.5, 4.031, 21.785], [2.941, 4.033, 21.725], [5.214, 6.986, 15.42], [4.092, 7.269, 18.032], [8.142, 2.284, 19.773], [6.806, 8.182, 16.207], [0.063, 1.525, 13.675], [2.942, 7.534, 21.728], [9.558, 7.531, 20.257], [4.309, 4.034, 20.253], [9.652, 0.532, 18.226], [9.557, 3.993, 18.126], [8.517, 7.171, 15.551], [2.029, 6.212, 17.748], [0.17, 5.781, 19.97], [3.832, 0.585, 18.094], [9.843, 6.783, 13.079], [9.449, 7.64, 18.174], [0.17, 2.281, 19.972], [4.519, 2.717, 13.759], [4.536, 4.084, 18.144], [6.069, 1.756, 17.08], [0.502, 7.531, 21.782], [1.647, 9.28, 21.356], [9.558, 4.031, 20.258], [0.834, 0.594, 16.424], [8.191, 7.533, 21.732], [8.191, 0.532, 21.73], [0.403, 8.812, 15.489], [7.475, 0.477, 17.684], [4.31, 0.534, 20.254], [0.002, 2.383, 17.337], [5.42, 9.284, 19.966], [6.774, 6.685, 17.514], [8.142, 5.785, 19.772], [5.156, 3.581, 15.616], [2.137, 3.818, 15.534], [2.807, 4.219, 13.756], [3.173, 9.36, 15.54], [4.065, 5.803, 11.929], [5.754, 4.191, 13.109], [0.356, 3.395, 15.36], [5.863, 9.543, 17.337], [9.617, 0.396, 12.488], [8.4, 3.149, 14.411], [7.138, 2.87, 15.699], [4.046, 8.117, 14.395]]}, "run_times": ["melt and quench of 2 cells with the learned potential PET-MAD, 64 runs (155 atoms): 1,878 to 4,129 s each on 4 vCPUs (AMD EPYC, Intel Xeon).", "r²SCAN relaxation, 128 runs (155 atoms): 105 to 705 s each on 16 vCPUs (AMD EPYC, Intel Xeon).", "HSE06 single point, 4 runs (155 atoms): 358 to 824 s each on 16 vCPUs (AMD EPYC, Intel Xeon)."]}